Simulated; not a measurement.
{"formula": "Rb3K2TlBr6", "space_group": "C2/m", "property": "band gap under pressure", "method": {"name": "r²SCAN+rVV10, from cells of slightly less and more volume with the shape and atoms relaxed, at 0 K", "program": "dft", "known_error": "In our tests of r²SCAN on nine mostly stiff crystals without moments, the gap's dE/d ln V was on average 1.0 eV from the measured one and its dE/dP 7 meV per GPa, though a soft crystal's error per GPa can be many times that."}, "notes": ["The slopes leave out spin–orbit coupling, which can change them.", "The remaining notes are on the crystal's structure and ground state.", "Without spin–orbit coupling, the gap in r²SCAN+rVV10 of a halide of Tl or Pb is typically about 10% too narrow.", "With spin–orbit coupling a gap in r²SCAN+rVV10 is usually too narrow, so it needn't be nearer the real one than the gap without."], "caution": "Some of these results are doubtful; see the notes after them.", "values": {"gap_slope_with_pressure_meV_per_GPa": -28.2, "gap_slope_with_log_volume_eV": 0.49, "least_direct_gap_slope_with_log_volume_eV": 0.49, "hydrostatic_bulk_modulus_GPa": 17.3}, "structure": {"cell": {"a": 20.643, "b": 4.736, "c": 9.49, "beta": 103.11}, "sites": [["Rb", "2a", 0, 0, 0], ["Rb", "4i", 0.3349, 0, 0.6655], ["K", "4i", 0.3327, 0, 0.1654], ["Tl", "2c", 0, 0, 0.5], ["Br", "4i", 0.1656, 0, 0.5928], ["Br", "4i", 0.1692, 0, 0.0774], ["Br", "4i", 0.496, 0, 0.2527]], "relaxed_in": "r²SCAN+rVV10", "starting_structure": "a calculated one from the Alexandria database"}, "ground_state": {"method": "r²SCAN+rVV10", "program": "dft", "energy_above_hull_meV_per_atom": 10, "band_gap_eV": 4.22, "band_gap_with_spin_orbit_eV": 3.92, "magnetic_order": "none"}, "notes_on_the_results": {"notes": ["With 2% less and more volume (steps of 0.02 in ln V), and the shape and atoms relaxed, the pressure changes by +0.36 and −0.33 GPa, which is a bulk modulus of 17.3 GPa. Each 1% of volume changes a by 0.35%, b by 0.34% and c by 0.32%, and the angles too.", "The r²SCAN+rVV10 gap changes by −11 meV when squeezed and by +9 meV when stretched, so dE/d ln V is 0.49 eV and dE/dP is −28.2 meV per GPa.", "The gap stays direct, so the least direct gap has nearly the same slope.", "A slope of under 1 eV in the volume is within the method's error, so even its sign is unsure."]}, "run_times": {"this_property": ["r²SCAN+rVV10 relaxation in a fixed cell, 7 runs (12 atoms, 96 k-points): from 10 s (2 steps) to 28 s (3 steps) on 16 vCPUs (Intel Xeon), summing to 2.0 min.", "r²SCAN+rVV10 single point with band energies, 3 runs (12 atoms, 25 k-points, bands at 27 k-points): 7 to 12 s each on 16 vCPUs (Intel Xeon), summing to 26 s.", "Together these used 39 vCPU-minutes."]}}